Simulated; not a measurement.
{"formula": "Y3Mg2Pd3In", "space_group": "Amm2", "property": "relaxed structure and formation energy", "method": {"name": "r²SCAN", "program": "dft", "known_error": "On alloys and other crystals with few anions or none in our tests, it missed measured formation enthalpies by 0.05 eV per atom and volumes by 1.5% on average. Its competing phases and elements may have used any of our builds. Put on one zero, their energies agreed within 0.13 meV per atom in nine of ten, but about one magnetic run in fifty ended in another state."}, "notes": ["A learned potential took the relaxation's first steps, and DFT finished it. No distortion of lower symmetry was looked for, except any that an order of spins or orbitals brings, so the crystal may be unstable against one.", "The hull is built from a list of measured and predicted phases of these elements, in the same method. Most of those were relaxed by a learned potential and then loosely by DFT, which in a few left the potential's cell as it was.", "In our tests the cohesive energies of 22 transition metals missed by 0.4 eV per atom on average, and a compound carries its elements' errors in proportion.", "The states at the Fermi level are averaged over about 0.1 eV.", "A label such as Y1 counts that element's sites, in the structure's order.", "Our list of phases has no other structure of this formula, so none was compared."], "structure": {"cell": {"a": 3.989, "b": 13.007, "c": 7.531}, "sites": [["Y", "2a", 0, 0, 0], ["Y", "4d", 0, 0.2022, 0.3715], ["Mg", "4e", 0.5, 0.123, 0.7033], ["Pd", "2a", 0, 0, 0.5942], ["Pd", "4e", 0.5, 0.1677, 0.0777], ["In", "2b", 0.5, 0, 0.3356]], "relaxed_in": "r²SCAN", "before_relaxation": {"source": "a guess, made by putting other elements into another crystal's structure, and relaxing or resizing it with learned potentials", "space_group": "Amm2", "cell": {"a": 3.914, "b": 13.126, "c": 7.649}, "sites": [["Y", "2a", 0, 0, 0], ["Y", "4d", 0, 0.2019, 0.372], ["Mg", "4e", 0.5, 0.1228, 0.7056], ["Pd", "2a", 0, 0, 0.5921], ["Pd", "4e", 0.5, 0.1695, 0.0773], ["In", "2b", 0.5, 0, 0.3318]]}}, "values": {"formation_energy_eV_per_atom": -0.761, "energy_above_hull_meV_per_atom": 0, "cohesive_energy_eV_per_atom": 4.15, "band_gap_eV": 0.0, "states_at_fermi_level_per_eV_per_atom": 0.67, "unenhanced_sommerfeld_coefficient_mJ_per_K2_per_mol_of_atoms": 1.57, "density_g_per_cm3": 6.37, "volume_Å3_per_atom": 21.71, "magnetic_order": "none", "dimensions_of_bonding": 3, "is_polar": true, "nearest_neighbours_Å": {"Mg–Pd": 2.69, "Pd–In": 2.79, "Y–Pd": 3.01}, "neighbours": {"Y1": "5 Pd (4 at 3.01 and 1 at 3.06 Å), 2 In at 3.22 Å and 4 Mg at 3.40 Å", "Y2": "5 Pd (2 at 3.01, 2 at 3.04 and 1 at 3.12 Å), 4 Mg (2 at 3.28 and 2 at 3.36 Å) and 2 In at 3.31 Å", "Mg": "4 Pd (2 at 2.69 and 2 at 2.88 Å), 1 In at 3.20 Å, 1 Mg at 3.20 Å and 6 Y (2 at 3.28, 2 at 3.36 and 2 at 3.40 Å)", "Pd1": "4 Mg at 2.69 Å, 2 In at 2.79 Å and 3 Y (1 at 3.06 and 2 at 3.12 Å)", "Pd2": "2 Mg at 2.88 Å, 1 In at 2.92 Å and 6 Y (4 at 3.01 and 2 at 3.04 Å)", "In": "4 Pd (2 at 2.79 and 2 at 2.92 Å), 2 Mg at 3.20 Å and 6 Y (2 at 3.22 and 4 at 3.31 Å)"}, "shortest_distances_of_other_pairs_Å": {"Y–Y": 3.84, "Pd–Pd": 3.99, "In–In": 3.99}, "lowest_mixture_of_other_formulas": [{"formula": "YMgPd", "space_group": "P-62m", "share_of_atoms": 0.667, "formation_energy_eV_per_atom": -0.688, "structure_is_from": "the Materials Project"}, {"formula": "YPdIn", "space_group": "P-62m", "share_of_atoms": 0.333, "formation_energy_eV_per_atom": -0.903, "structure_is_from": "the Materials Project"}], "energy_above_that_mixture_meV_per_atom": -1}, "notes_on_the_results": {"notes": ["The formation energy is relative to hcp Y (ferromagnetic in r²SCAN, unlike the real metal; the moments lower that metal by about 40 meV per Y atom), hcp Mg, fcc Pd (ferromagnetic in r²SCAN, unlike the real metal; the moments lower that metal by about 10 meV per Pd atom) and tetragonal In.", "The relaxed crystal is itself among the listed phases, one built by analogy with a form of Ce₃Mg₂Au₃In.", "No lower state came from starting with parallel or opposed spins."]}, "run_times": {"relaxation_and_ground_state": ["The learned potential PET-MAD, first guess at the structure, which DFT may not use (9 atoms): 13 s on 4 vCPUs (AMD EPYC).", "r²SCAN single point, 9 runs (9 atoms): from 11 s (168 k-points, light settings) to 31 s (168 k-points, spin-polarised, light settings) on 4 vCPUs (AMD EPYC), summing to 3.3 min.", "r²SCAN single point, 5 runs (spin-polarised, light settings): from 11 s (9 atoms, 168 k-points) to 25 s (18 atoms, 84 k-points) on 16 vCPUs (AMD EPYC), summing to 93 s.", "r²SCAN relaxation, 2 runs (9 atoms): 10 s (180 k-points, 4 steps) and 28 s (480 k-points, 6 steps) on 16 vCPUs (AMD EPYC).", "r²SCAN single point with band energies (9 atoms, 224 k-points, bands at 205 k-points): 12 s on 16 vCPUs (AMD EPYC).", "Together these used 52 vCPU-minutes."]}}